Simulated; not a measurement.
{"formula": "BaSO4", "space_group": "Pnma", "property": "Seebeck coefficient against doping and temperature", "of": {"carriers": "holes"}, "method": {"name": "Boltzmann equation at a constant relaxation time, on r²SCAN's bands with spin–orbit coupling", "program": "The DFT code and BoltzTraP2 26.3.1", "known_error": "In our only tests with gaps over 1 eV in r²SCAN, on three oxides and TiCoSb, whose gaps reach 2.2 eV, it fell short of all 14 measured coefficients, typically by a third. Our checks add no k-points between the lines that a note describes, so a value can occasionally be off by several times what they show, above all where many bands cross near an edge, as in a supercell."}, "notes": ["Each mass is that of one parabolic band with as many holes and the same conductivity or Seebeck coefficient.", "The values without an axis are for grains of all orientations side by side.", "While one sign of carrier conducts, the coefficient depends on how the relaxation time changes with energy, and not on its length. The second set of values has scattering in proportion to the density of states, which in doped crystals missed measurements by more, nearly always falling short, and sometimes had the wrong sign.", "Doping only moves the Fermi level in the static crystal's bands, which is crude at 10²¹ per cm³. Phonon drag and polarons are left out, and whether the crystal can be so doped or so heated isn't calculated.", "The remaining notes are on the crystal's structure and ground state.", "The gap in r²SCAN is typically 20 to 30% too narrow, by our tests."], "caution": "Some of these results are doubtful; see the notes after them.", "values": {"net_doping_per_cm3": [1e+18, 1e+19, 1e+20, 1e+21], "seebeck_coefficient_microvolt_per_K": {"300 K": [776, 577, 380, 192], "600 K": [868, 670, 472, 276], "900 K": [913, 714, 516, 319]}, "seebeck_coefficient_with_scattering_by_density_of_states_microvolt_per_K": {"300 K": [711, 513, 315, 126], "600 K": [822, 624, 426, 234], "900 K": [888, 690, 492, 297]}, "seebeck_coefficient_by_axis_microvolt_per_K": {"a": {"300 K": [828, 630, 432, 236], "600 K": [881, 683, 484, 286], "900 K": [914, 715, 517, 318]}, "b": {"300 K": [770, 572, 375, 187], "600 K": [872, 674, 476, 282], "900 K": [920, 722, 524, 327]}, "c": {"300 K": [762, 564, 366, 177], "600 K": [855, 656, 458, 263], "900 K": [901, 702, 504, 307]}}, "conductivity_over_relaxation_time_1e18_per_ohm_m_s": {"300 K": [0.003, 0.03, 0.29, 2.5], "600 K": [0.0016, 0.016, 0.16, 1.5], "900 K": [0.0012, 0.012, 0.12, 1.2]}, "conductivity_over_relaxation_time_by_axis_1e18_per_ohm_m_s": {"a": {"300 K": [0.0013, 0.013, 0.13, 1.3], "600 K": [0.00093, 0.0093, 0.093, 0.9], "900 K": [0.00074, 0.0074, 0.073, 0.72]}, "b": {"300 K": [0.0042, 0.042, 0.41, 3.5], "600 K": [0.0023, 0.023, 0.23, 2.1], "900 K": [0.0018, 0.018, 0.18, 1.8]}, "c": {"300 K": [0.0034, 0.034, 0.33, 2.8], "600 K": [0.0017, 0.017, 0.17, 1.5], "900 K": [0.0012, 0.012, 0.12, 1.2]}}, "fermi_level_below_the_valence_band_top_eV": {"300 K": [-0.18, -0.12, -0.06, 0.0], "600 K": [-0.43, -0.31, -0.19, -0.06], "900 K": [-0.68, -0.51, -0.33, -0.14]}, "conductivity_mass_in_electron_masses": {"300 K": [9.4, 9.5, 9.6, 11], "600 K": [17, 17, 17, 18], "900 K": [23, 23, 23, 23]}, "seebeck_mass_in_electron_masses": {"300 K": [8.9, 8.9, 8.9, 8.9], "600 K": [9.1, 9.1, 9.1, 9.1], "900 K": [8.6, 8.6, 8.6, 8.5]}, "highest_power_factor_over_relaxation_time_1e10_W_per_m_K2_s": {"300 K": 9.2, "600 K": 12, "900 K": 12}, "doping_at_that_power_factor_per_cm3": {"300 K": 1e+21, "600 K": 1e+21, "900 K": 1e+21}, "seebeck_coefficient_at_that_power_factor_microvolt_per_K": {"300 K": 192, "600 K": 276, "900 K": 319}, "gap_of_these_bands_eV": 7.02}, "structure": {"cell": {"a": 8.905, "b": 5.454, "c": 7.177}, "sites": [["Ba", "4c", 0.1845, 0.25, 0.1578], ["S", "4c", 0.0635, 0.25, 0.6906], ["O", "4c", 0.1851, 0.25, 0.5502], ["O", "4c", 0.4135, 0.25, 0.8941], ["O", "8d", 0.0807, 0.0291, 0.8115]], "relaxed_in": "r²SCAN", "starting_structure": "a measured one from the Crystallography Open Database"}, "ground_state": {"method": "r²SCAN", "program": "dft", "energy_above_hull_meV_per_atom": 0, "magnetic_order": "none"}, "notes_on_the_results": {"notes": ["The holes are so heavy that they may hop rather than move in bands, which the calculation assumes.", "The bands have a gap of 7.02 eV, against a gap of 7.02 eV without spin–orbit coupling.", "Within 0.3 eV of their top, the valence bands have maxima at a point near k = (0.06, 0, 0.33) (2 valleys), at the zone-boundary point k = (0.5, 0, 0.5) (one valley, 0.01 eV lower), at the zone-boundary point k = (0, 0.5, 0.5) (one valley, 0.04 eV lower), at a point near k = (0, 0.14, 0.47) (2 valleys, shared by 2 bands, 0.10 eV lower) and further off at other points. Here k is in the reciprocal axes of the conventional cell. Valleys with a barrier of under 15 meV between them count as one. Where two bands cross, the interpolation can make the crossing look like a valley.", "The sums count the calculated bands' states within 1.2 eV of the band edges, with BoltzTraP2's limit on the Fermi function's argument (fd._FD_XMAX) set to 60. For the second set, our script finds the mean squared velocity at each energy in bins of 0.005 meV, on up to eight randomly shifted k-meshes.", "BoltzTraP2 interpolated the bands from 254 k-points that symmetry leaves distinct, and misses further points near the edges by about 2 meV. The crystal's lattice planes lie up to 8.9 Å apart, so each k-point near a band edge was put on a line of 12 across the zone, at right angles to those planes. As a check, the sums were repeated with lines of half as many, and with a Fourier series that is smoother from one line to the next, each time with other random shifts. That changes the given tables of Seebeck coefficients and conductivities by 4% or less, with a coefficient's size taken as at least 86 μV/K and at most 500.", "The highest power factor is sought among the dopings of 10¹⁷ to 10²¹ per cm³ that give the coefficient the carriers' own sign, and leave the Fermi level within 0.5 eV of the gap. At 300, 600 and 900 K it is still rising at one of those limits.", "The remaining notes are on the crystal's structure and ground state.", "Learned potentials relaxed some other structures of this formula and put them higher, and DFT didn't calculate them, so one may still be lower."]}, "run_times": {"this_property": ["r²SCAN+SOC single point with band energies, 4 runs (24 atoms, 36 k-points): from 31 s (bands at 25 k-points) to 2.7 min (bands at 177 k-points) on 16 vCPUs, summing to 4.5 min.", "BoltzTraP2, band interpolation and Boltzmann transport, 3 runs (24 atoms, 21 bands): from 20 s to 20 s (both of those: 254 irreducible k-points) on 4 vCPUs (AMD EPYC), summing to 60 s.", "BoltzTraP2, band interpolation and search for valleys (24 atoms, 21 bands, 83 irreducible k-points): 3 s on 4 vCPUs (AMD EPYC).", "Together these used 76 vCPU-minutes."]}}